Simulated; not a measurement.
{"formula": "Ba2AuIn3Ga4", "space_group": "P-4m2", "property": "plasma frequency and Fermi velocity", "method": {"name": "r²SCAN", "program": "The DFT code and BoltzTraP2 26.3.1", "known_error": "In our tests on 28 metals, its plasma frequencies missed the measured ones by 13% in the median and were mostly too high, most of all in the magnets Fe and FeSn, at 1.7 and 2.6 times the measured."}, "notes": ["BoltzTraP2 interpolated the bands from 3570 irreducible k-points. The sums over the Fermi surface are at 300 K, without spin–orbit coupling. The plasma frequency is Drude's, unscreened. All electrons are taken to have one mean free path λ, which isn't calculated. Correlations that make electrons heavier are left out."], "structure": {"cell": {"a": 4.732, "c": 11.31}, "sites": [["Ba", "2g", 0, 0.5, 0.2472], ["Au", "1a", 0, 0, 0], ["In", "1b", 0.5, 0.5, 0], ["In", "2g", 0, 0.5, 0.6319], ["Ga", "1c", 0.5, 0.5, 0.5], ["Ga", "1d", 0, 0, 0.5], ["Ga", "2g", 0, 0.5, 0.8763]], "relaxed_in": "r²SCAN", "starting_structure": "a calculated one from the Alexandria database"}, "values": {"plasma_frequency_eV": 4.37, "rms_fermi_velocity_1e5_m_per_s": 7.26, "resistivity_times_mean_free_path_1e-16_ohm_m2": 19.9, "lowest_plasma_frequency_eV": 2.91, "highest_plasma_frequency_eV": 4.93, "resistivity_times_mean_free_path_along_best_axis_1e-16_ohm_m2": 15.5, "resistivity_times_mean_free_path_along_worst_axis_1e-16_ohm_m2": 45.9}, "ground_state": {"method": "r²SCAN", "program": "dft", "energy_above_hull_meV_per_atom": 62, "magnetic_order": "none"}, "notes_on_the_results": {"notes": ["The plasma frequency is 4.93 eV in the ab plane and 2.91 along c, with a root mean square of 4.37. On their own k-mesh, these sums have 0.35 states per eV and atom at the Fermi level.", "The resistivity times λ is 15.5 × 10⁻¹⁶ Ω m² in the ab plane and 45.9 along c, with a harmonic mean of 19.9."]}, "run_times": {"this_property": ["r²SCAN single point with band energies (10 atoms, 196 k-points, bands at 40 k-points): 22 s on 4 vCPUs (AMD EPYC).", "r²SCAN single point with band energies, 11 runs (10 atoms, 196 k-points): from 16 s (bands at 92 k-points) to 92 s (bands at 1,785 k-points) on 16 vCPUs (AMD EPYC), summing to 8.2 min.", "BoltzTraP2, band interpolation and Boltzmann transport, 5 runs (10 atoms): from 4 s (4 bands, 40 irreducible k-points) to 23 s (5 bands, 1,350 irreducible k-points) on 4 vCPUs (AMD EPYC), summing to 45 s.", "BoltzTraP2, band interpolation and Boltzmann transport (10 atoms, 5 bands, 3,570 irreducible k-points): 99 s on 32 vCPUs (AMD EPYC).", "Together these used 3.1 vCPU-hours."]}}